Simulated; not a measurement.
{"material": "P6₃/mmc PtSb(10-10) on I4/mmm In(101)", "family": "joints between two conductors", "design": {"substrate": "In", "film": "PtSb", "fit": 1}, "method": "One abrupt interface between two stoichiometric slabs in vacuum, at 0 K, with the film strained to the substrate. Indices are on the axes of each space group's standard setting. Each crystal was relaxed beforehand in r²SCAN+rVV10 in VASP. The learned potential PET-MAD ranked its faces and endings, and with D3 chose the arrangement, and but for magnetic metals and some other magnets set the film's thinning and inner displacements and each slab's far face, which DFT holds as they are. r²SCAN+rVV10 in our DFT code (PAW, 480 eV, dipole correction) relaxed up to 6 Å on each side of the interface, and the same atoms of each slab alone, for up to three pairs of endings. The values are those of the pair with the highest work of separation less the cost of its two cuts, which is the potential's less what the bare slabs gain in DFT.", "check_against_measurements": {"summary": "The works were compared with published values for 30 pairs. The 6 pairs of solid elements, whose values rest on estimated surface energies, were 0.27 J/m² off (root mean square), but the 24 of a metal on a carbide, nitride or boride, mostly measured as liquid drops and then raised by 28% (the median by which the solid metals' calculated surface energies exceed their liquids' measured surface tensions), were 1.3 J/m² too high on average, and their differences hardly beat predicting none (1.15 against 1.26 J/m²). The work functions of 41 faces, nearly all of elements, were 0.31 eV off, and 0.11 eV too low on average. Works between other compounds, and the distance, are unchecked. About a fifth of the library was added after this comparison: most of its magnets, ordered alloys and semimetals, every crystal of over 24 atoms, and those with Pr, Nd or a noble gas.", "properties": {"work of separation": {"bar": "missed, with an error in a change of 1.18 J/m², against a bar of 0.45 and 1.44 for predicting no change", "least_change_taken_as_resolved": "1.45 J/m²"}, "contact potential": {"bar": "missed, with an error in a change of 0.41 eV, against a bar of 0.30 and 0.82 for predicting no change", "least_change_taken_as_resolved": "0.45 eV"}}}, "warnings": ["Nothing tests how far the two crystals would react in time, or whether this interface could be grown. Other faces, endings or oxygen contents can give very different values."], "caution": "Some of these results are doubtful; see the notes after them.", "substrate": {"formula": "In", "space_group": "I4/mmm", "face": "(101)", "cells_in_the_ending": 1, "outer_planes_before_relaxing": "In, In at 2.7 Å", "bare_work_function_eV": 3.98}, "film": {"formula": "PtSb", "space_group": "P6_3/mmc", "face": "(10-10)", "cells_in_the_ending": 1, "outer_planes_before_relaxing": "Sb, Pt₂ at 1.2 Å, Sb at 2.4 Å", "on_the_relaxed_bare_face": "each element's outermost atom lies at a depth of 0.0 Å for Sb and 1.2 Å for Pt", "note": "The lattice lengths are the unstrained crystal's, and the bare levels the strained film's.", "bare_work_function_eV": 4.71}, "fit": "4 cells of PtSb(10-10) on 10 of In(101), with [0001] along [1-3-1], in 95.3 Å² and 114 atoms; the film is strained by +3.9% and −0.2% in the plane and −1.9% along its normal", "values": {"work_of_separation_J_per_m2": 1.22, "shortest_distance_across_A": 2.69, "contact_potential_eV": 0.73}, "standard_errors": {}, "definitions": {"work_of_separation_J_per_m2": "The energy to part the interface into two relaxed slabs, with the film still strained.", "shortest_distance_across_A": "The shortest distance between an atom of the substrate and one of the film.", "contact_potential_eV": "The film's work function less the substrate's, on the bare faces that join."}, "search": ["the learned potential PET-MAD, with D3's dispersion, relaxed 32 placings, and has a work of separation of 1.34 J/m² for this one", "PtSb ends, before relaxing and in one cell of its face, in Sb, Pt₂ at 1.2 Å, Sb at 2.4 Å"], "other_endings": [], "bonding": "shortest distance across 2.69 Å (Pt–In, the film's atom first); contacts within 1.17 times their covalent radii and 0.7 Å of both atoms' shortest: Pt–In 8.4 per nm² at 2.69–2.80 Å, Sb–In 4.2 per nm² at 2.93–2.98 Å", "structure": {"cell_A": [[4.96, 2.882, 0.0], [-8.267, 14.409, 0.0], [0.0, 0.0, 40.32]], "symbols": "In In In In In In In In In In In In In In In In In In In In In In In In In In In In In In In In In In In In In In In In In In In In In In In In In In Sb Pt Pt Sb Sb Pt Pt Sb Sb Pt Pt Sb Sb Pt Pt Sb Sb Pt Pt Sb Sb Pt Pt Sb Sb Pt Pt Sb Sb Pt Pt Sb Sb Pt Pt Sb Sb Pt Pt Sb Sb Pt Pt Sb Sb Pt Pt Sb Sb Pt Pt Sb Sb Pt Pt Sb Sb Pt Pt Sb Sb Pt Pt Sb", "substrate_atoms": 50, "positions_from_the_learned_potential_A": [[-4.96, 12.58, 7.1], [-3.31, 11.59, 9.81], [-3.31, 13.5, 12.44], [-3.63, 13.27, 15.47], [-6.43, 11.66, 19.36], [-3.31, 15.46, 7.1], [-6.61, 11.59, 9.81], [-6.61, 13.5, 12.44], [-7.37, 12.98, 16.88], [-5.17, 15.0, 17.61], [-3.31, 9.7, 7.1], [-1.65, 8.71, 9.81], [-1.65, 10.61, 12.44], [-3.49, 9.78, 14.89], [-4.56, 8.25, 19.21], [-1.65, 12.58, 7.1], [-4.96, 8.71, 9.81], [-4.96, 10.61, 12.44], [-5.75, 10.13, 16.9], [-2.93, 11.06, 17.62], [-1.65, 6.81, 7.1], [0.0, 5.83, 9.81], [-0.0, 7.73, 12.44], [-1.59, 6.78, 15.0], [1.36, 8.93, 17.26], [-0.0, 9.7, 7.1], [-3.31, 5.83, 9.81], [-3.31, 7.73, 12.44], [-0.36, 10.14, 15.14], [-1.61, 8.36, 17.64], [-0.0, 3.93, 7.1], [1.65, 2.95, 9.81], [1.65, 4.85, 12.44], [0.03, 3.92, 15.01], [3.35, 5.36, 17.28], [1.65, 6.81, 7.1], [-1.65, 2.95, 9.81], [-1.65, 4.85, 12.44], [1.62, 6.72, 15.07], [-2.38, 4.4, 19.28], [1.65, 1.05, 7.1], [-4.96, 14.47, 9.81], [3.31, 1.97, 12.44], [-6.6, 15.17, 14.9], [-0.14, 0.54, 19.2], [3.31, 3.93, 7.1], [0.0, 0.06, 9.81], [-0.0, 1.97, 12.44], [3.54, 3.31, 15.13], [1.37, 3.06, 17.64], [-0.28, 0.8, 33.22], [2.42, 4.77, 32.02], [-0.1, 3.31, 32.02], [0.13, 5.84, 31.04], [-1.32, 2.6, 29.73], [1.36, 6.56, 28.61], [-1.1, 5.13, 28.61], [1.17, 4.04, 27.46], [-0.28, 0.8, 26.26], [2.41, 4.77, 25.1], [-0.08, 3.32, 25.1], [0.13, 5.84, 23.95], [-1.32, 2.6, 22.71], [3.45, 2.97, 21.57], [0.96, 1.51, 21.6], [1.17, 4.03, 20.44], [-2.35, 4.4, 33.22], [0.36, 8.37, 32.02], [-2.17, 6.91, 32.02], [-1.94, 9.45, 31.04], [-3.38, 6.2, 29.73], [-0.7, 10.16, 28.61], [-3.17, 8.73, 28.61], [-0.9, 7.65, 27.46], [-2.35, 4.4, 26.26], [0.34, 8.36, 25.1], [-2.15, 6.92, 25.1], [-1.93, 9.44, 23.96], [-3.38, 6.2, 22.71], [1.35, 6.55, 21.57], [-1.11, 5.12, 21.55], [-0.92, 7.66, 20.44], [-4.42, 8.01, 33.22], [-1.71, 11.98, 32.02], [-4.23, 10.52, 32.02], [-4.0, 13.05, 31.04], [-5.45, 9.8, 29.73], [-2.77, 13.77, 28.61], [-5.24, 12.33, 28.61], [-2.97, 11.25, 27.46], [-4.41, 8.01, 26.26], [-1.72, 11.96, 25.12], [-4.2, 10.52, 25.12], [-3.99, 13.05, 24.0], [-5.44, 9.8, 22.76], [-0.68, 10.17, 21.58], [-3.18, 8.74, 21.6], [-2.97, 11.27, 20.52], [-6.48, 11.61, 33.22], [-3.78, 15.58, 32.02], [-6.3, 14.12, 32.02], [2.2, 2.24, 31.04], [-7.52, 13.41, 29.73], [3.43, 2.96, 28.61], [0.96, 1.53, 28.61], [-5.03, 14.85, 27.46], [-6.48, 11.61, 26.26], [-3.8, 15.58, 25.12], [-6.28, 14.14, 25.12], [2.2, 2.25, 23.96], [-7.52, 13.42, 22.76], [-2.74, 13.78, 21.63], [-5.22, 12.34, 21.66], [-5.02, 14.84, 20.52]], "relaxed_positions_A": [[-4.96, 12.58, 7.1], [-3.31, 11.59, 9.81], [-3.31, 13.5, 12.44], [-3.55, 13.32, 15.44], [-6.46, 11.65, 19.39], [-3.31, 15.46, 7.1], [-6.61, 11.59, 9.81], [-6.61, 13.5, 12.44], [-7.35, 12.95, 16.87], [-5.15, 14.92, 17.6], [-3.31, 9.7, 7.1], [-1.65, 8.71, 9.81], [-1.65, 10.61, 12.44], [-3.52, 9.67, 14.91], [-4.56, 8.23, 19.22], [-1.65, 12.58, 7.1], [-4.96, 8.71, 9.81], [-4.96, 10.61, 12.44], [-5.77, 10.18, 16.9], [-2.98, 11.13, 17.61], [-1.65, 6.81, 7.1], [0.0, 5.83, 9.81], [0.0, 7.73, 12.44], [-1.54, 6.74, 15.07], [1.33, 8.9, 17.27], [0.0, 9.7, 7.1], [-3.31, 5.83, 9.81], [-3.31, 7.73, 12.44], [-0.5, 10.2, 15.23], [-1.68, 8.39, 17.67], [0.0, 3.93, 7.1], [1.65, 2.95, 9.81], [1.65, 4.85, 12.44], [0.03, 3.95, 15.07], [3.32, 5.35, 17.29], [1.65, 6.81, 7.1], [-1.65, 2.95, 9.81], [-1.65, 4.85, 12.44], [1.64, 6.73, 15.12], [-2.35, 4.42, 19.31], [1.65, 1.05, 7.1], [-4.96, 14.47, 9.81], [3.31, 1.97, 12.44], [-6.7, 15.2, 14.91], [-0.16, 0.56, 19.22], [3.31, 3.93, 7.1], [0.0, 0.06, 9.81], [0.0, 1.97, 12.44], [3.53, 3.14, 15.24], [1.38, 3.0, 17.68], [-0.28, 0.8, 33.22], [2.42, 4.77, 32.02], [-0.1, 3.31, 32.02], [0.13, 5.85, 31.04], [-1.32, 2.6, 29.74], [1.36, 6.56, 28.62], [-1.1, 5.13, 28.62], [1.17, 4.05, 27.47], [-0.28, 0.8, 26.27], [2.41, 4.77, 25.1], [-0.08, 3.32, 25.11], [0.13, 5.84, 23.98], [-1.31, 2.61, 22.72], [3.43, 2.98, 21.6], [0.96, 1.51, 21.61], [1.17, 4.04, 20.46], [-2.35, 4.41, 33.22], [0.36, 8.38, 32.02], [-2.17, 6.92, 32.02], [-1.94, 9.45, 31.04], [-3.38, 6.2, 29.74], [-0.7, 10.17, 28.62], [-3.17, 8.73, 28.62], [-0.9, 7.65, 27.47], [-2.35, 4.41, 26.27], [0.34, 8.37, 25.1], [-2.15, 6.93, 25.11], [-1.93, 9.45, 23.97], [-3.38, 6.21, 22.72], [1.36, 6.56, 21.6], [-1.1, 5.13, 21.6], [-0.91, 7.65, 20.45], [-4.42, 8.01, 33.22], [-1.71, 11.98, 32.02], [-4.23, 10.52, 32.02], [-4.0, 13.05, 31.04], [-5.45, 9.81, 29.74], [-2.77, 13.77, 28.62], [-5.24, 12.33, 28.62], [-2.97, 11.25, 27.47], [-4.41, 8.01, 26.27], [-1.72, 11.96, 25.13], [-4.21, 10.52, 25.12], [-4.0, 13.05, 24.03], [-5.45, 9.79, 22.77], [-0.69, 10.16, 21.6], [-3.19, 8.74, 21.61], [-2.98, 11.28, 20.53], [-6.49, 11.61, 33.22], [-3.78, 15.58, 32.02], [-6.3, 14.12, 32.02], [2.2, 2.24, 31.04], [-7.52, 13.41, 29.74], [3.43, 2.96, 28.62], [0.96, 1.53, 28.62], [-5.04, 14.85, 27.47], [-6.48, 11.61, 26.27], [-3.8, 15.58, 25.13], [-6.28, 14.14, 25.12], [2.2, 2.25, 23.97], [-7.53, 13.42, 22.77], [-2.76, 13.77, 21.68], [-5.23, 12.34, 21.68], [-5.02, 14.83, 20.52]], "largest_force_eV_per_A": 0.022}, "notes_on_the_results": {"warnings": ["The joined cell has rearranged, moving an atom of In in In by 3.1 Å, and another search could end elsewhere.", "The crystals have begun to react or mix, and the values include that. These atoms have lost at least half of their shortest bonds to their own crystal, and are bonded to the other: 1 In of In (from In to Pt).", "The calculated cell of In differs in shape from its measured one by over 5%, so the fit and the strains may not be the real crystal's.", "In the joined cell, through much of the slab of In, some distances between neighbours have changed by about 0.5 Å beyond any strain, so it may no longer have the structure that is named."]}, "run_times": ["structure search with the learned potential PET-MAD and D3 (114 atoms): 265 s on 16 vCPUs (AMD EPYC).", "r²SCAN+rVV10 relaxation of a slab in our DFT code, 3 runs (50 to 114 atoms): 90 to 606 s each on 16 vCPUs (AMD EPYC).", "r²SCAN+rVV10 single point of a slab in our DFT code, 3 runs (50 to 114 atoms): 37 to 206 s each on 16 vCPUs (AMD EPYC, Intel Xeon)."]}